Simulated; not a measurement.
{"formula": "Ti3Rh4Ga", "space_group": "Pmma", "property": "electric field gradients and quadrupole couplings", "method": {"name": "r²SCAN", "program": "dft", "known_error": "In our tests on 74 crystals, 83 quadrupole couplings of various elements lay typically 10% from the measured ones, and within 25% four times in five, though small ones can be far off."}, "notes": ["The gradients are for atoms at rest. Vzz is the tensor's principal value of largest size. A coupling is the size of eQVzz/h, for the isotope's tabulated quadrupole moment Q (Stone, IAEA, INDC(NDS)-0833, 2021). A site's number counts its element's sites in the structure's order."], "caution": "Some of these results are doubtful; see the notes after them.", "values": {"sites": {"Ti1": {"Vzz_1e21_V_per_m2": 2.52, "asymmetry": 0.4, "isotope": "49Ti", "quadrupole_coupling_size_MHz": 15.1, "highest_NQR_line_MHz": 3.18}, "Ti2": {"Vzz_1e21_V_per_m2": -0.09, "asymmetry": 0.91, "isotope": "49Ti", "quadrupole_coupling_size_MHz": 0.526, "highest_NQR_line_MHz": 0.103}, "Ti3": {"Vzz_1e21_V_per_m2": -2.11, "asymmetry": 0.19, "isotope": "49Ti", "quadrupole_coupling_size_MHz": 12.6, "highest_NQR_line_MHz": 2.69}, "Rh1": {"Vzz_1e21_V_per_m2": 4.1, "asymmetry": 0.29}, "Rh2": {"Vzz_1e21_V_per_m2": 3.9, "asymmetry": 0.26}, "Ga": {"Vzz_1e21_V_per_m2": -1.16, "asymmetry": 0.27, "Vzz_axis": "along a", "isotope": "69Ga", "quadrupole_coupling_size_MHz": 4.79, "highest_NQR_line_MHz": 2.42}}}, "structure": {"cell": {"a": 8.852, "b": 5.848, "c": 4.462}, "sites": [["Ti", "2a", 0, 0, 0], ["Ti", "2e", 0.25, 0, 0.4636], ["Ti", "2f", 0.25, 0.5, 0.4459], ["Rh", "4h", 0, 0.247, 0.5], ["Rh", "4k", 0.25, 0.25, 0.9466], ["Ga", "2b", 0, 0.5, 0]], "relaxed_in": "r²SCAN", "starting_structure": "a calculated one from the Alexandria database"}, "ground_state": {"method": "r²SCAN", "program": "dft", "energy_above_hull_meV_per_atom": 47, "magnetic_order": "none"}, "notes_on_the_results": {"notes": ["By Löwdin's projections, Ga's p orbital along the axis of Vzz holds 0.91 electrons, and the two across it 0.87 each on average. These counts move charge from anions to cations, so they compare only between sites with like neighbours, and to about 0.03 electron. In our tests an imbalance of under 0.2 electron followed the gradient poorly.", "At Ti1, Ti2, Ti3, Rh1 and Rh2, a coarser mesh of k-points may change the gradient by up to a quarter, or by 0.04 × 10²¹ V/m² where it is small.", "Where the asymmetry is near 1, Vzz's sign and axis say little."]}, "run_times": {"this_property": ["r²SCAN single point with electric field gradients, 2 runs (16 atoms): 15 s (378 k-points) and 39 s (800 k-points) on 16 vCPUs (Intel Xeon).", "r²SCAN single point (16 atoms, 378 k-points): 19 s on 16 vCPUs (Intel Xeon).", "Together these used 19 vCPU-minutes."]}}